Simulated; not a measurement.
{"formula": "CoRu5Ir6", "space_group": "Immm", "property": "electric field gradients and quadrupole couplings", "method": {"name": "r²SCAN", "program": "dft", "known_error": "These runs use the DFT code's usual PAW data, as the ground state did."}, "notes": ["The gradients are for atoms at rest. Vzz is the tensor's principal value of largest size. A coupling is the size of eQVzz/h, for the isotope's tabulated quadrupole moment Q (Stone, IAEA, INDC(NDS)-0833, 2021). A site's number counts its element's sites in the structure's order.", "Spin–orbit coupling is left out, which can move the gradients at and beside Ir. In our tests it moved some heavy elements' by next to nothing, and Bi's in Bi₂Se₃ by over half.", "The gradients are those of the magnetic state, whose order, uneven filling of the orbitals or slight distortion can give a site a gradient or an asymmetry that the structure's symmetry forbids. Where it makes a site's atoms differ, the largest is given. An NQR line leaves out the hyperfine field of that order, which would split it.", "The remaining notes are on the crystal's structure and ground state.", "r²SCAN puts the magnetic metals Cr, Fe and Co too low in energy beside many of their compounds, so one that has been made can seem unstable, most of all where that element is among its competing phases.", "r²SCAN can give a metal moments that are too large, or that the real one lacks, and can choose the wrong order."], "caution": "Some of these results are doubtful; see the notes after them.", "values": {"sites": {"Co": {"Vzz_1e21_V_per_m2": -1.29, "asymmetry": 0.36, "isotope": "59Co", "quadrupole_coupling_size_MHz": 13.1, "highest_NQR_line_MHz": 2.78}, "Ru1": {"Vzz_1e21_V_per_m2": -1.56, "asymmetry": 0.3, "isotope": "101Ru", "quadrupole_coupling_size_MHz": 17.4, "highest_NQR_line_MHz": 5.12}, "Ru2": {"Vzz_1e21_V_per_m2": null}, "Ru3": {"Vzz_1e21_V_per_m2": -1.57, "asymmetry": 0.14, "isotope": "101Ru", "quadrupole_coupling_size_MHz": 17.5, "highest_NQR_line_MHz": 5.23}, "Ir1": {"Vzz_1e21_V_per_m2": -4.04, "asymmetry": 0.44, "Vzz_axis": "along c", "isotope": "191Ir", "quadrupole_coupling_size_MHz": 79.6, "highest_NQR_line_MHz": 41.1}, "Ir2": {"Vzz_1e21_V_per_m2": -2.02, "asymmetry": 0.84, "Vzz_axis": "along a", "isotope": "191Ir", "quadrupole_coupling_size_MHz": 39.8, "highest_NQR_line_MHz": 22.1}}}, "structure": {"cell": {"a": 3.793, "b": 7.605, "c": 11.389}, "sites": [["Co", "2a", 0, 0, 0], ["Ru", "2d", 0.5, 0, 0.5], ["Ru", "4i", 0, 0, 0.3305], ["Ru", "4j", 0.5, 0, 0.1669], ["Ir", "4h", 0, 0.2501, 0.5], ["Ir", "8l", 0, 0.2498, 0.1663]], "relaxed_in": "r²SCAN", "starting_structure": "a calculated one from the Alexandria database"}, "ground_state": {"method": "r²SCAN", "program": "dft", "energy_above_hull_meV_per_atom": 40, "magnetic_order": "antiferromagnetic"}, "notes_on_the_results": {"notes": ["In 10²¹ V/m², Vzz comes out as +0.52 (asymmetry 0.10) at Ru2. That isn't given as a value, since it changes much with the k-points.", "By Löwdin's projections in the DFT code, Ir1's d orbitals hold 7.85 electrons, and dxy + dx²−y² − (dxz + dyz)/2 − dz² is +0.03, with z along the axis of Vzz; Ir2's d orbitals hold 7.83 electrons, and dxy + dx²−y² − (dxz + dyz)/2 − dz² is +0.02, with z along the axis of Vzz. These counts move charge from anions to cations, so they compare only between sites with like neighbours, and to about 0.03 electron. A positive imbalance makes Vzz more positive, but uneven p orbitals, which aren't counted, often outweigh it.", "The gradient at Ir1 and Ir2 is less sure than the known error says.", "At Co, Ru1 and Ru3, a coarser mesh of k-points may change the gradient by up to a quarter, or by 0.04 × 10²¹ V/m² where it is small.", "Where the asymmetry is near 1, Vzz's sign and axis say little."]}, "run_times": {"this_property": ["r²SCAN single point with electric field gradients (24 atoms, 576 k-points, spin-polarised): 4.1 min on 16 vCPUs (Intel Xeon).", "r²SCAN single point with electric field gradients on a coarser k-mesh as a check (24 atoms, 270 k-points, spin-polarised): 2.0 min on 16 vCPUs (Intel Xeon).", "r²SCAN single point (24 atoms, 270 k-points, spin-polarised): 69 s on 16 vCPUs (AMD EPYC).", "Together these used 1.9 vCPU-hours."]}}